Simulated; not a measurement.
{"formula": "Sr4TiRuO8", "space_group": "Cmmm", "property": "Bader charges", "method": {"name": "r²SCAN, with Bader's analysis of the density", "program": "our DFT code", "known_error": "In our tests on over 100 crystals, our DFT code's and VASP's mean charges of an element differed by 0.01 e in the median, and by about 0.3 e at most, in perchlorates, where our DFT code's match a calculation with all the electrons."}, "notes": ["Sites are numbered by element in the order of the structure's list, and are given only where an element's atoms differ by 0.05 e or more.", "A Bader charge is not an oxidation state: in a salt it's usually smaller, and in an alloy it also counts how the atoms share the space.", "Our own script averages the atoms' charges, and gives any maximum of the density on a bond between two like atoms of a non-metal or metalloid to those atoms.", "The remaining notes are on the crystal's structure and ground state.", "r²SCAN can choose the wrong magnetic order, or give one to a crystal that really has none."], "caution": "The crystal's structure or ground state is in some doubt; see the notes after the results.", "structure": {"cell": {"a": 5.558, "b": 12.453, "c": 5.553}, "sites": [["Sr", "4i", 0, 0.3568, 0], ["Sr", "4j", 0, 0.1423, 0.5], ["Ti", "2a", 0, 0, 0], ["Ru", "2c", 0.5, 0, 0.5], ["O", "4i", 0, 0.1596, 0], ["O", "4j", 0, 0.3414, 0.5], ["O", "8o", 0.2461, 0, 0.2472]], "relaxed_in": "r²SCAN", "starting_structure": "a calculated one, made by putting other elements into a structure from the Materials Project or the Crystallography Open Database and relaxing it with the learned potential PET-OMat"}, "values": {"mean_charges_e": {"Sr": 1.6, "Ti": 2.29, "Ru": 1.84, "O": -1.32}, "charges_of_unlike_sites_e": {"O1": -1.42, "O2": -1.29, "O3": -1.28}, "mean_basin_volumes_Å3": {"Sr": 16.4, "Ti": 6.7, "Ru": 10.1, "O": 13.7}}, "ground_state": {"method": "r²SCAN", "program": "our DFT code", "energy_above_hull_meV_per_atom": 0, "magnetic_order": "antiferromagnetic"}, "notes_on_the_results": {"notes": ["The remaining notes are on the crystal's structure and ground state.", "Without a U, the gap in r²SCAN of a compound with moments on an open d shell can be several times too narrow.", "The ground state leaves out spin–orbit coupling, which is strong on Ru, and can change or remove the moments, and with them the order and any gap."]}, "run_times": {"this_property": ["Our DFT code, r²SCAN single point with Bader charges (28 atoms, 252 k-points, spin-polarised): 86 s on 16 vCPUs (AMD EPYC)."]}}